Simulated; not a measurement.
{"formula": "AgMgIrCl6", "space_group": "P-31c", "property": "Mössbauer parameters", "of": {"nucleus": "193Ir"}, "method": {"name": "r²SCAN", "program": "dft", "known_error": "These runs use's own PAW data, which differ from the ground state's."}, "notes": ["Spin–orbit coupling is left out, which can move the gradients at and beside Ir. In our tests it moved some heavy elements' by next to nothing, and Bi's in Bi₂Se₃ by over half.", "The remaining notes are on the crystal's structure and ground state.", "r²SCAN puts Cu's and Ag's filled d levels too high, so such a compound's gap is typically 1 to 2 eV too narrow, and can close.", "With spin–orbit coupling a gap in r²SCAN is usually too narrow, so it needn't be nearer the real one than the gap without."], "values": {"sites": {"Ir": {"isomer_shift_mm_per_s": -2.07, "quadrupole_splitting_mm_per_s": -0.05, "Vzz_1e21_V_per_m2": -0.33, "asymmetry": 0, "Vzz_axis": "along c"}}}, "structure": {"cell": {"a": 6.242, "c": 11.9}, "sites": [["Ag", "2b", 0, 0, 0], ["Mg", "2c", "1/3", "2/3", 0.25], ["Ir", "2d", "2/3", "1/3", 0.25], ["Cl", "12i", 0.0168, 0.3659, 0.6355]], "relaxed_in": "r²SCAN", "starting_structure": "a calculated one from the Alexandria database"}, "ground_state": {"method": "r²SCAN", "program": "dft", "energy_above_hull_meV_per_atom": 15, "magnetic_order": "none"}, "notes_on_the_results": {"notes": ["The parameters are for atoms at rest. Velocities are for the γ ray of 73 keV. The splitting has the sign of eQVzz, for the ground level's tabulated quadrupole moment Q of +751 mb (Stone, IAEA, INDC(NDS)-0833, 2021).", "By Löwdin's projections in the DFT code, Ir's d orbitals hold 7.66 electrons, and dxy + dx²−y² − (dxz + dyz)/2 − dz² is +0.01, with z along the axis of Vzz. These counts move charge from anions to cations, so they compare only between sites with like neighbours, and to about 0.03 electron. A positive imbalance makes Vzz more positive, but uneven p orbitals, which aren't counted, often outweigh it.", "The isomer shift is against Ir metal, from the density at the nucleus by a straight line that is fitted to the measured shifts of 7 sites. So few sites make the known error itself unsure, and five of them are complex ions, which we calculated in salts of our own choice."]}, "run_times": {"this_property": ["r²SCAN single point with electric field gradients (18 atoms, 144 k-points): 22 s on 4 vCPUs (Intel Xeon).", "r²SCAN single point (18 atoms, 144 k-points): 53 s on 4 vCPUs (Intel Xeon).", "Together these used 5.0 vCPU-minutes."]}}